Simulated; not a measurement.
{"formula": "Ti3CoAl3Si2", "space_group": "P-62m", "property": "Bader charges", "method": {"name": "r²SCAN, with Bader's analysis of the density", "program": "our DFT code", "known_error": "In our tests on over 100 crystals, our DFT code's and VASP's mean charges of an element differed by 0.01 e in the median, and by about 0.3 e at most, in perchlorates, where our DFT code's match a calculation with all the electrons."}, "notes": ["A Bader charge is not an oxidation state: in a salt it's usually smaller, and in an alloy it also counts how the atoms share the space.", "Our own script averages the atoms' charges, and gives any maximum of the density on a bond between two like atoms of a non-metal or metalloid to those atoms.", "Electrons between the atoms, as in an electride, count as an atom's unless the density has a maximum there.", "The remaining notes are on the crystal's structure and ground state.", "r²SCAN puts the magnetic metals Cr, Fe and Co too low in energy beside many of their compounds, so one that has been made can seem unstable, most of all where that element is among its competing phases.", "r²SCAN can give a metal moments that are too large, or that the real one lacks, and can choose the wrong order."], "values": {"mean_charges_e": {"Ti": 1.28, "Co": -3.61, "Al": 1.61, "Si": -2.54}, "mean_basin_volumes_Å3": {"Ti": 10.9, "Co": 25.4, "Al": 7.5, "Si": 25.2}}, "structure": {"cell": {"a": 6.426, "c": 3.662}, "sites": [["Ti", "3f", 0.4032, 0, 0], ["Co", "1a", 0, 0, 0], ["Al", "3g", 0.7572, 0, 0.5], ["Si", "2d", "1/3", "2/3", 0.5]], "relaxed_in": "r²SCAN", "starting_structure": "a calculated one from the Alexandria database"}, "ground_state": {"method": "r²SCAN", "program": "our DFT code", "energy_above_hull_meV_per_atom": 79, "magnetic_order": "ferromagnetic"}, "run_times": {"this_property": ["Our DFT code, r²SCAN single point with Bader charges (9 atoms, 896 k-points, spin-polarised): 3.9 min on 4 vCPUs (Intel Xeon)."]}}